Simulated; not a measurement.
{"formula": "Cd3TeSe2", "space_group": "Fdd2", "property": "lattice thermal conductivity", "of": {"temperature_K": 300}, "method": {"name": "the phonons' Boltzmann equation with three-phonon, four-phonon and isotope scattering, and wave-like tunnelling between branches, on forces from r²SCAN+rVV10", "program": "The DFT code, phono3py 4.13 and FourPhonon 1.3, with our own scripts for the force constants", "known_error": "In our test of r²SCAN near 300 K on 44 crystals that are bonded in three dimensions, it lay typically 13% above single crystals' measured values and 50% above polycrystals', and one in ten was off by a factor of 2."}, "notes": ["Te and Se are ordered here on sites with like surroundings, over which a real sample may mix them at random. The conductivity is the ordered model's. Scattering by disorder is left out, so the disordered alloy's may be several times lower, above all where it mixes unlike masses.", "The conductivity is a mean over directions, for the perfect lattice as it is at 0 K, whether or not that survives to this temperature.", "The force constants were fitted to the forces in 70 randomly displaced supercells, with Born charges found by perturbation theory with r²SCAN.", "The strongest bonds set the cubic forces' share, which says little of a loosely held atom.", "The carriers' medians are weighted by the heat that each mode carries, and that of the free path needn't be the product of the other two. These medians follow whichever modes still carry the heat, so more scattering can raise them.", "Branches are counted from the lowest at each wavevector.", "The phonons' mesh has 300 wavevectors, and a listed mode's share of the heat is that of all its equivalent wavevectors together. The modes nearest Γ also stand for the longer waves that the mesh misses, so their shares, and those of the lowest frequencies, depend on the mesh. The four-phonon rates are sampled at random, so the lifetime and share of a mode that is scattered mostly that way can be far off.", "Tunnelling between branches is in the conductivity, and is left out of the shares of the heat and of the medians.", "An element's sites are numbered in the order in which the structure lists them.", "Wavevectors q are in the reciprocal axes of the conventional cell.", "The values leave out spin–orbit coupling.", "The remaining notes are on the crystal's structure and ground state.", "Without spin–orbit coupling, a narrow gap in r²SCAN+rVV10 of a compound of Sb, Te, Hg or Tl can be too wide as well as too narrow.", "With spin–orbit coupling a gap in r²SCAN+rVV10 is usually too narrow, so it needn't be nearer the real one than the gap without."], "caution": "The crystal's structure or ground state is in some doubt; see the notes after the results.", "values": {"conductivity_W_per_m_K": 2.7, "conductivity_by_axis_W_per_m_K": {"a": 2.6, "b": 2.7, "c": 2.9}, "isotopically_pure_conductivity_W_per_m_K": 2.7, "conductivity_in_100_nm_grains_W_per_m_K": 1.5, "conductivity_by_axis_within_one_100_nm_grain_W_per_m_K": {"a": 1.6, "b": 1.4, "c": 1.6}, "frequency_below_which_heat_is_carried_in_100_nm_grains_cm-1": {"50%": 29, "90%": 88}, "percent_of_heat_by_the_lowest_three_branches_in_100_nm_grains": 48, "lattice_thermal_diffusivity_mm2_per_s": 2.1, "isochoric_heat_capacity_MJ_per_m3_K": 1.32, "heat_carriers": {"median_free_path_nm": 110, "median_speed_km_per_s": 1.6, "median_lifetime_ps": 66, "percent_of_heat_capacity_that_carries_half_the_heat": 0.54}, "frequency_below_which_heat_is_carried_cm-1": {"50%": 21, "90%": 61}, "percent_of_heat_by_frequency_cm-1": {"0 to 10": 10, "10 to 20": 40, "20 to 30": 25, "30 to 40": 7, "40 to 50": 5, "50 to 60": 3, "60 to 70": 3, "70 to 80": 2, "80 to 90": 1, "90 to 100": 2, "over 100": 3}, "percent_of_heat_by_branch": {"1": 25, "2": 29, "3": 14, "4": 6, "5": 1, "6": 1, "7 to 72": 23}, "modes_that_carry_the_most_heat": [{"branch": 3, "at": "q = (0, 1/3, 0)", "equivalent_wavevectors": 2, "frequency_cm-1": 14, "speed_km_per_s": 3.4, "lifetime_ps": 270, "percent_of_heat": 5.3}, {"branch": 2, "at": "q = (1/5, 1/3, 1/5)", "equivalent_wavevectors": 8, "frequency_cm-1": 17, "speed_km_per_s": 2.0, "lifetime_ps": 98, "percent_of_heat": 3.9}, {"branch": 1, "at": "q = (1/5, 1/3, 1/5)", "equivalent_wavevectors": 8, "frequency_cm-1": 13, "speed_km_per_s": 1.6, "lifetime_ps": 130, "percent_of_heat": 3.0}, {"branch": 2, "at": "q = (1/5, 1/3, 0)", "equivalent_wavevectors": 4, "frequency_cm-1": 16, "speed_km_per_s": 1.8, "lifetime_ps": 140, "percent_of_heat": 2.7}, {"branch": 3, "at": "q = (0, 0, 1/5)", "equivalent_wavevectors": 2, "frequency_cm-1": 17, "speed_km_per_s": 3.2, "lifetime_ps": 100, "percent_of_heat": 2.6}, {"branch": 2, "at": "q = (0, 1/3, 0)", "equivalent_wavevectors": 2, "frequency_cm-1": 9, "speed_km_per_s": 2.2, "lifetime_ps": 280, "percent_of_heat": 2.3}, {"branch": 2, "at": "q = (0, 0, 1/5)", "equivalent_wavevectors": 2, "frequency_cm-1": 9, "speed_km_per_s": 1.7, "lifetime_ps": 290, "percent_of_heat": 2.1}, {"branch": 1, "at": "q = (1/5, 1/3, 0)", "equivalent_wavevectors": 4, "frequency_cm-1": 13, "speed_km_per_s": 1.6, "lifetime_ps": 140, "percent_of_heat": 2.1}], "heat_capacity_weighted_anharmonic_linewidth_percent_of_frequency": 3.2, "cubic_forces_at_classical_thermal_displacements_percent_of_harmonic": 24, "four_phonon_percent_of_heat_carrying_phonons_scattering": 26, "tunnelling_percent_of_conductivity": 10}, "structure": {"cell": {"a": 8.821, "b": 26.462, "c": 12.468}, "sites": [["Cd", "16b", 0.0005, 0.2442, 0], ["Cd", "16b", 0.0106, 0.0804, 0.5064], ["Cd", "16b", 0.0111, 0.418, 0.5096], ["Te", "16b", 0.0012, 0.3309, 0.1297], ["Se", "8a", 0, 0, 0.1314], ["Se", "8a", 0, 0, 0.6313], ["Se", "16b", 0.0002, 0.1649, 0.13]], "relaxed_in": "r²SCAN+rVV10", "starting_structure": "a calculated one from the Alexandria database"}, "ground_state": {"method": "r²SCAN+rVV10", "program": "dft", "energy_above_hull_meV_per_atom": 8, "magnetic_order": "none"}, "notes_on_the_results": {"notes": ["The conductivity would be 44% higher without four-phonon scattering, and 3% higher in the relaxation-time approximation.", "Our own correction for the longest sound waves, which phono3py's mesh samples poorly, gives 13% of the conductivity.", "The grains' walls are taken to scatter every phonon. The conductivity in grains includes 0.26 W/(m K) of tunnelling, which was calculated again with the walls' scattering added to the modes' widths. The values by axis within one grain include tunnelling.", "Tunnelling isn't calculated again for the mean values without four-phonon scattering and with one isotope of each element, but is held at 0.26 W/(m K).", "By the fitted force constants, the lowest optical mode at Γ is 26 cm⁻¹, moving the atoms mostly along a, with 55% of its kinetic energy on Cd (30% on Cd2 and 25% on Cd3), 32% on Te and 13% on Se (13% on Se3); and the lowest mode of the waves that double the cell, at the zone-boundary point q = (0, 1, 0), is 15 cm⁻¹, moving the atoms mostly along a, with 55% of its kinetic energy on Cd (19% on Cd2 and 19% on Cd3), 24% on Se (12% on Se3) and 21% on Te. Under 40 cm⁻¹ the fit can be off by tens of cm⁻¹, and can hide a weak instability. A mode can be low because its atoms are heavy, so these shares needn't show which atom is held most loosely.", "A separate calculation of its harmonic spectrum, by frozen waves, found no imaginary mode at its own wavevectors.", "The remaining notes are on the crystal's structure and ground state.", "The ground state's band edges weren't searched for again with spin–orbit coupling, so its gap with that may be too wide."]}, "run_times": {"this_property": ["Drawing of randomly displaced supercells: 3 s on 4 vCPUs (Intel Xeon).", "r²SCAN+rVV10 single point, 27 runs: from 25 s (72 atoms, 4 k-points) to 2.3 min (120 atoms, 2×2×2 k-mesh) on 16 vCPUs, summing to 35 min.", "r²SCAN+rVV10 single point, 2 runs (120 atoms, 4 k-points): 4 to 5 s each on one H100 GPU.", "r²SCAN+rVV10 single point, 45 runs: from 60 s (72 atoms, 4 k-points) to 13 min (96 atoms, 4 k-points) on 4 vCPUs, summing to 2.6 h.", "r²SCAN DFPT permittivity and Born charges with their ground state (24 atoms, 32 k-points, further k-points of its own for the field's response): 13 s on one H100 GPU.", "phono3py and FourPhonon, phonon Boltzmann transport with three-phonon scattering and randomly sampled four-phonon processes, after a fit of force constants to given forces (24 atoms, 300 three-phonon q-points): 7.0 min on 16 vCPUs (AMD EPYC).", "Together these used 22 vCPU-hours and 22 s of an H100."]}}